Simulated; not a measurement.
{"formula": "NaLiSc2F8", "space_group": "Cmmm", "property": "band gap", "method": {"name": "HSE06, without phonons or spin–orbit coupling, but for the values that name the coupling", "program": "dft"}, "structure": {"cell": {"a": 6.7, "b": 6.972, "c": 6.478}, "sites": [["Na", "2a", 0, 0, 0], ["Li", "2d", 0, 0, 0.5], ["Sc", "4l", 0, 0.5, 0.2551], ["F", "4i", 0, 0.3206, 0], ["F", "4j", 0, 0.3115, 0.5], ["F", "8o", 0.2071, 0, 0.2693]], "relaxed_in": "r²SCAN", "starting_structure": "a calculated one from the Alexandria database"}, "values": {"band_gap_eV": 8.46, "gap_type": "direct", "valence_top_at": "Γ", "conduction_bottom_at": "Γ", "least_direct_gap_eV": 8.46, "band_gap_with_spin_orbit_eV": 8.46}, "ground_state": {"method": "r²SCAN", "program": "dft", "energy_above_hull_meV_per_atom": 49, "band_gap_eV": 6.7, "magnetic_order": "none"}, "notes_on_the_results": {"notes": ["Spin–orbit coupling doesn't change the gap in r²SCAN on this structure, and so is taken not to change HSE06's."], "on_the_method": {"known_error": "In our tests on 19 halides to which it gave over 6 eV, HSE06 was 2 eV narrower than the measured gap on average."}}, "run_times": {"this_property": ["HSE06 single point (12 atoms, 32 k-points): 7 s on 16 vCPUs (Intel Xeon).", "r²SCAN+SOC single point with band energies (12 atoms, 72 k-points, with a search for the band edges over many further k-points): 11 s on 16 vCPUs (Intel Xeon).", "Together these used 4.8 vCPU-minutes.", "Of these, the runs added for a study of the band edges with spin–orbit coupling (methods run: r²SCAN+SOC) used 2.9 vCPU-minutes.", "A calculation may also rest on runs that weren't added for it."]}}